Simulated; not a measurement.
{"material": "amorphous B₀.₉Y₀.₁O₀.₉₁N₀.₃₉ on GaN", "family": "amorphous insulators on GaN and silicon carbide", "design": {"channel": "GaN", "host": "B", "guest": "Y", "share": 0.1, "nitrogen": 0.3}, "what": "one cell of amorphous B₀.₉Y₀.₁O₀.₉₁N₀.₃₉", "formula": "Y6B53N23O54", "method": "Quenched from the melt with the learned potential PET-MAD, which also gave the vibrations, and relaxed with its cell in r²SCAN (our DFT code). The gap with vibrations is from one snapshot, so its difference from the gap at rest is noisy. A gap is at Γ. It passes over one filled level for every 20 anions, and up to as many empty ones that are spread over fewer than ten atoms. The optical permittivity is from r²SCAN in VASP.", "check_against_measurements": {"summary": "Barriers for holes were compared with 18 photoemission values from three groups, mostly of simple oxides on GaN. A change of insulator within one group's values was 0.63 eV off, against 1.03 eV for predicting no change, but among the metal oxides alone it was hardly better than predicting no change. Barriers for electrons failed the same check (1.6 eV off, no better than no change), and oxynitrides, the interface's own dipole and the other properties are unchecked.", "properties": {"barrier for holes": {"bar": "missed, with an error in a change of 0.63 eV, where 0.5 was allowed and predicting no change gives 1.03", "least_change_taken_as_resolved": "0.65 eV"}}, "failed": {"barrier for electrons": "an error in a change of 1.63 eV, against a bar of 0.50 and 1.60 for predicting no change"}}, "known_limit": "Against 12 measured cases on GaN and SiC, ten of this method's conduction edges were within about 0.8 eV, as often high as low. MgO's was about 3 eV too low, and that of an oxide of Al and Ti 1.5 eV too high. So a change in the barrier for electrons between insulators was no better than predicting none.", "caveats": ["By our own rule, a cell is partly crystallised if its cations' strongest Bragg peak is over half a perfect crystal's. Glassy ones have 0.15 to 0.4 of it, and some lie between.", "The hybrid's gaps of these glasses can miss those of real films by about 2 eV either way. Silica's is 9.9 eV against a measured 8.9 (Afanas'ev and Stesmans, 2000), and MgO's barriers on GaN are 2.3 eV for holes and 0.1 for electrons, against a measured 1.2 and 2.8 (Supardan and colleagues, 2019)."], "quench_ps": 13.8, "partly_crystallised": false, "density_g_cm3": 2.167, "optical_permittivity_zz": 2.613, "gap_ev": {"r2scan": 4.56, "hse06": 5.526, "dielectric_dependent_pbe0": 7.525, "dielectric_dependent_pbe0_with_vibrations": 7.245}, "cations": {"B": {"anions_around": 2.868, "median_bond_angstrom": 1.388}, "Y": {"anions_around": 6.5, "median_bond_angstrom": 2.376}}, "largest_force_left_ev_angstrom": 0.022, "structure_from_learned_potential": {"lattice_angstrom": [[12.119, 0.0, 0.0], [0.0, 12.119, 0.0], [0.0, 0.0, 12.119]], "sites_fractional": [["O", 0.6086, 0.0467, 0.9028], ["B", 0.0431, 0.719, 0.6254], ["O", 0.8946, 0.8872, 0.1805], ["O", 0.1049, 0.3138, 0.5855], ["B", 0.2245, 0.915, 0.8269], ["O", 0.5062, 0.4689, 0.4857], ["B", 0.7453, 0.9389, 0.4492], ["B", 0.003, 0.1142, 0.7015], ["Y", 0.9369, 0.0298, 0.0796], ["O", 0.365, 0.5835, 0.1447], ["B", 0.4955, 0.0644, 0.8831], ["N", 0.8207, 0.9157, 0.3757], ["N", 0.9941, 0.7085, 0.931], ["O", 0.6717, 0.1904, 0.6612], ["Y", 0.549, 0.1045, 0.4662], ["O", 0.2434, 0.5405, 0.336], ["B", 0.6571, 0.8905, 0.6245], ["B", 0.3689, 0.865, 0.1363], ["B", 0.0369, 0.3911, 0.6269], ["O", 0.8535, 0.8361, 0.8572], ["B", 0.4476, 0.3758, 0.9624], ["O", 0.6858, 0.2511, 0.4761], ["B", 0.8572, 0.8991, 0.2762], ["O", 0.4549, 0.0546, 0.7809], ["B", 0.8179, 0.6287, 0.3383], ["N", 0.0105, 0.9199, 0.9464], ["O", 0.6271, 0.1254, 0.2893], ["O", 0.3478, 0.3337, 0.9973], ["B", 0.4603, 0.5276, 0.8087], ["O", 0.0402, 0.4908, 0.5737], ["N", 0.8811, 0.3785, 0.2439], ["N", 0.0799, 0.4077, 0.3234], ["B", 0.3768, 0.0451, 0.0442], ["O", 0.2174, 0.4466, 0.7397], ["O", 0.4377, 0.2729, 0.5076], ["B", 0.7961, 0.8132, 0.7655], ["O", 0.83, 0.2654, 0.8227], ["B", 0.3133, 0.0261, 0.3468], ["B", 0.1315, 0.993, 0.6596], ["O", 0.8247, 0.5043, 0.0889], ["B", 0.0129, 0.7073, 0.3529], ["B", 0.1706, 0.7714, 0.4691], ["N", 0.4547, 0.6028, 0.7302], ["B", 0.3847, 0.6358, 0.6471], ["B", 0.1524, 0.4826, 0.8245], ["B", 0.9842, 0.3945, 0.2776], ["O", 0.4289, 0.1034, 0.9642], ["O", 0.5708, 0.9228, 0.697], ["O", 0.9632, 0.0569, 0.8038], ["N", 0.4723, 0.453, 0.8855], ["N", 0.2626, 0.1953, 0.6002], ["B", 0.953, 0.8212, 0.9151], ["O", 0.6951, 0.4376, 0.2196], ["O", 0.1018, 0.179, 0.7271], ["O", 0.2723, 0.0747, 0.0726], ["B", 0.1103, 0.4373, 0.0323], ["N", 0.637, 0.0251, 0.1113], ["B", 0.3365, 0.2793, 0.5705], ["B", 0.6901, 0.0872, 0.2003], ["B", 0.8165, 0.343, 0.9072], ["B", 0.386, 0.7767, 0.48], ["B", 0.9031, 0.2769, 0.7358], ["O", 0.7967, 0.1257, 0.1974], ["B", 0.155, 0.229, 0.6426], ["O", 0.0922, 0.0722, 0.1486], ["O", 0.2841, 0.0914, 0.4337], ["O", 0.7832, 0.0591, 0.9694], ["O", 0.2899, 0.8095, 0.0771], ["O", 0.5582, 0.8987, 0.2487], ["O", 0.4488, 0.0347, 0.5885], ["O", 0.6533, 0.7679, 0.5901], ["O", 0.0964, 0.6895, 0.1126], ["B", 0.2, 0.0559, 0.1603], ["B", 0.9651, 0.4545, 0.8151], ["O", 0.1271, 0.7722, 0.5734], ["N", 0.3356, 0.397, 0.5874], ["N", 0.9183, 0.6633, 0.3274], ["Y", 0.5651, 0.6334, 0.4614], ["O", 0.225, 0.9941, 0.5966], ["B", 0.9108, 0.4806, 0.0182], ["O", 0.531, 0.3225, 0.0294], ["O", 0.908, 0.1838, 0.6703], ["O", 0.7608, 0.9003, 0.7006], ["N", 0.1128, 0.7461, 0.3699], ["N", 0.0468, 0.5415, 0.8095], ["O", 0.2806, 0.8001, 0.4531], ["O", 0.378, 0.8196, 0.2397], ["N", 0.5366, 0.5606, 0.2664], ["O", 0.4727, 0.7998, 0.408], ["O", 0.0126, 0.4786, 0.065], ["B", 0.4368, 0.3949, 0.5216], ["N", 0.3044, 0.876, 0.886], ["B", 0.0245, 0.6587, 0.8261], ["N", 0.7151, 0.5951, 0.3465], ["B", 0.7469, 0.484, 0.5974], ["B", 0.2484, 0.3769, 0.0027], ["Y", 0.7423, 0.2645, 0.3094], ["O", 0.4226, 0.7144, 0.567], ["N", 0.7372, 0.32, 0.9873], ["O", 0.1922, 0.7151, 0.9421], ["B", 0.0339, 0.976, 0.8459], ["O", 0.4185, 0.9824, 0.3548], ["O", 0.7061, 0.3837, 0.6223], ["O", 0.2841, 0.5888, 0.6207], ["O", 0.6828, 0.5796, 0.6102], ["N", 0.1747, 0.4425, 0.9321], ["B", 0.6477, 0.5318, 0.2718], ["B", 0.277, 0.4785, 0.6491], ["B", 0.8068, 0.4443, 0.1811], ["O", 0.85, 0.4977, 0.5539], ["B", 0.4592, 0.8761, 0.3117], ["O", 0.1799, 0.3737, 0.0972], ["B", 0.6895, 0.2726, 0.5891], ["B", 0.6768, 0.0432, 0.9989], ["B", 0.6339, 0.3241, 0.0052], ["N", 0.6703, 0.9639, 0.5231], ["N", 0.1329, 0.9557, 0.7748], ["N", 0.8911, 0.437, 0.9077], ["B", 0.4506, 0.5669, 0.2002], ["B", 0.9474, 0.5535, 0.567], ["Y", 0.7651, 0.0809, 0.7778], ["N", 0.9649, 0.3755, 0.7238], ["B", 0.2665, 0.0867, 0.5456], ["N", 0.4355, 0.9546, 0.1006], ["B", 0.4907, 0.0022, 0.6855], ["Y", 0.2324, 0.6912, 0.2216], ["B", 0.1662, 0.4723, 0.3323], ["O", 0.9582, 0.6652, 0.5693], ["B", 0.0937, 0.7038, 0.0039], ["B", 0.7038, 0.6868, 0.6488], ["O", 0.7707, 0.7054, 0.7364], ["B", 0.5436, 0.959, 0.1529], ["B", 0.2644, 0.7994, 0.9637], ["O", 0.0358, 0.7285, 0.7366], ["O", 0.0337, 0.0342, 0.6197], ["O", 0.2473, 0.0139, 0.2577]]}, "structure_after_r2scan": {"lattice_angstrom": [[12.383, 0.091, 0.041], [0.091, 11.914, 0.19], [0.041, 0.19, 11.914]], "sites_fractional": [["O", 0.6101, 0.0527, 0.8933], ["B", 0.0395, 0.7187, 0.6255], ["O", 0.9001, 0.8886, 0.1785], ["O", 0.1188, 0.328, 0.5865], ["B", 0.217, 0.9105, 0.8121], ["O", 0.509, 0.4668, 0.4971], ["B", 0.7374, 0.9333, 0.4466], ["B", 0.9999, 0.1169, 0.6884], ["Y", 0.9373, 0.0322, 0.0705], ["O", 0.3632, 0.5899, 0.1585], ["B", 0.4992, 0.0714, 0.876], ["N", 0.8096, 0.9068, 0.3708], ["N", 0.9952, 0.7, 0.9374], ["O", 0.6727, 0.1861, 0.6579], ["Y", 0.5401, 0.1006, 0.4579], ["O", 0.2221, 0.5376, 0.3431], ["B", 0.6523, 0.8843, 0.6265], ["B", 0.3633, 0.8693, 0.1279], ["B", 0.0457, 0.4005, 0.628], ["O", 0.8539, 0.8286, 0.8581], ["B", 0.4608, 0.3893, 0.9906], ["O", 0.676, 0.245, 0.4664], ["B", 0.8541, 0.8947, 0.2727], ["O", 0.455, 0.0533, 0.7764], ["B", 0.8141, 0.6312, 0.3383], ["N", 0.0085, 0.9142, 0.9392], ["O", 0.6224, 0.1196, 0.2819], ["O", 0.3651, 0.3661, 0.0448], ["B", 0.4756, 0.5339, 0.8198], ["O", 0.0439, 0.5047, 0.5759], ["N", 0.872, 0.3792, 0.2476], ["N", 0.0627, 0.402, 0.3384], ["B", 0.3791, 0.0555, 0.0347], ["O", 0.226, 0.4307, 0.7603], ["O", 0.4401, 0.2685, 0.5114], ["B", 0.7938, 0.8056, 0.7685], ["O", 0.8319, 0.269, 0.8177], ["B", 0.3109, 0.0319, 0.3362], ["B", 0.1225, 0.9912, 0.6431], ["O", 0.8306, 0.5117, 0.0857], ["B", 0.0036, 0.7114, 0.3511], ["B", 0.1636, 0.7666, 0.4658], ["N", 0.4723, 0.6057, 0.7322], ["B", 0.3908, 0.6327, 0.6575], ["B", 0.1641, 0.4779, 0.8425], ["B", 0.9718, 0.3934, 0.2859], ["O", 0.436, 0.1176, 0.9576], ["O", 0.5657, 0.9116, 0.6991], ["O", 0.9603, 0.0552, 0.7929], ["N", 0.4858, 0.4628, 0.9048], ["N", 0.2623, 0.1921, 0.5972], ["B", 0.9521, 0.8135, 0.9156], ["O", 0.6931, 0.4474, 0.212], ["O", 0.0977, 0.176, 0.7169], ["O", 0.2766, 0.0887, 0.0624], ["B", 0.1191, 0.4474, 0.0538], ["N", 0.6334, 0.0205, 0.1033], ["B", 0.3413, 0.2739, 0.5768], ["B", 0.6855, 0.0804, 0.193], ["B", 0.8217, 0.3434, 0.9065], ["B", 0.3773, 0.7694, 0.4755], ["B", 0.9051, 0.2817, 0.7296], ["O", 0.7896, 0.12, 0.1892], ["B", 0.1579, 0.2314, 0.6393], ["O", 0.0949, 0.0757, 0.1284], ["O", 0.2876, 0.1012, 0.4229], ["O", 0.7812, 0.0537, 0.9629], ["O", 0.2806, 0.8188, 0.0733], ["O", 0.5504, 0.8944, 0.2419], ["O", 0.4457, 0.0229, 0.5836], ["O", 0.6526, 0.7607, 0.5931], ["O", 0.0996, 0.6838, 0.119], ["B", 0.2007, 0.0636, 0.1463], ["B", 0.9753, 0.4498, 0.8182], ["O", 0.1283, 0.7651, 0.575], ["N", 0.3472, 0.3894, 0.607], ["N", 0.913, 0.6642, 0.3247], ["Y", 0.5648, 0.6338, 0.4689], ["O", 0.2135, 0.9928, 0.5767], ["B", 0.9175, 0.4796, 0.0202], ["O", 0.5445, 0.323, 0.0455], ["O", 0.9079, 0.1918, 0.6594], ["O", 0.7541, 0.8947, 0.7033], ["N", 0.0997, 0.753, 0.3697], ["N", 0.0591, 0.5334, 0.8199], ["O", 0.2734, 0.7832, 0.4404], ["O", 0.3735, 0.8211, 0.2331], ["N", 0.5365, 0.5645, 0.2737], ["O", 0.4636, 0.7961, 0.4043], ["O", 0.0143, 0.4694, 0.0737], ["B", 0.4423, 0.3905, 0.5347], ["N", 0.2968, 0.8761, 0.8742], ["B", 0.0282, 0.6507, 0.8327], ["N", 0.7131, 0.5978, 0.3478], ["B", 0.7591, 0.4793, 0.5878], ["B", 0.2645, 0.405, 0.0397], ["Y", 0.7319, 0.2625, 0.2974], ["O", 0.415, 0.7122, 0.5684], ["N", 0.7441, 0.3194, 0.989], ["O", 0.1879, 0.7166, 0.9422], ["B", 0.0301, 0.9713, 0.8354], ["O", 0.4122, 0.9826, 0.3453], ["O", 0.7241, 0.3745, 0.6062], ["O", 0.2927, 0.5816, 0.6476], ["O", 0.6922, 0.5711, 0.611], ["N", 0.1899, 0.4548, 0.9568], ["B", 0.6467, 0.538, 0.2722], ["B", 0.2874, 0.4682, 0.6716], ["B", 0.8046, 0.4509, 0.1794], ["O", 0.8589, 0.5004, 0.5436], ["B", 0.4525, 0.874, 0.3046], ["O", 0.192, 0.4017, 0.1322], ["B", 0.691, 0.2665, 0.579], ["B", 0.6755, 0.0418, 0.9909], ["B", 0.643, 0.3263, 0.0091], ["N", 0.6643, 0.9597, 0.5225], ["N", 0.1245, 0.949, 0.7599], ["N", 0.8997, 0.4324, 0.9103], ["B", 0.4499, 0.5716, 0.2103], ["B", 0.949, 0.5621, 0.5618], ["Y", 0.7691, 0.0793, 0.7708], ["N", 0.9721, 0.3771, 0.723], ["B", 0.2612, 0.0889, 0.5345], ["N", 0.4324, 0.9573, 0.0894], ["B", 0.4882, 0.9937, 0.6836], ["Y", 0.2292, 0.6964, 0.2315], ["B", 0.1476, 0.4677, 0.3396], ["O", 0.9528, 0.6762, 0.5662], ["B", 0.0941, 0.6999, 0.0086], ["B", 0.7061, 0.6782, 0.6524], ["O", 0.7706, 0.6962, 0.7414], ["B", 0.5386, 0.9574, 0.1433], ["B", 0.2569, 0.803, 0.9591], ["O", 0.0302, 0.7208, 0.7384], ["O", 0.0275, 0.0377, 0.604], ["O", 0.2423, 0.0209, 0.2494]]}, "run_times": ["r²SCAN and HSE06 on the channel's crystal in our DFT code (4 atoms): 11 s on 16 vCPUs (Intel Xeon).", "melt, quench and vibrations of the glass with PET-MAD, 6 runs (136 atoms): 2,813 to 3,064 s each on 4 vCPUs (AMD EPYC).", "r²SCAN relaxation of the glass in our DFT code, 6 runs (136 atoms): 104 to 662 s each on 16 vCPUs (AMD EPYC, Intel Xeon).", "levels of the glass in our DFT code, once with HSE06 and twice with dielectric-dependent PBE0, 6 runs (136 atoms): 250 to 452 s each on 16 vCPUs (AMD EPYC, Intel Xeon).", "melt and quench of the insulator on the channel with PET-MAD, 10 runs (314 atoms): 1,206 to 2,616 s each on 16 vCPUs (AMD EPYC, Intel Xeon).", "r²SCAN relaxation of the stack in our DFT code, 10 runs (404 atoms): 323 to 1,519 s each on 16 vCPUs (AMD EPYC, Intel Xeon)."]}